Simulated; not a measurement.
{"material": "amorphous SiO₂/largely crystalline HfO₂ with an oxide layer of 50% Ag and 50% Mg", "family": "dipole layers between amorphous silica and largely crystalline hafnia", "design": {"dopant": "Mg", "codopant": "Ag", "share": 50}, "added_cations_1e14_per_cm2": {"Ag": 3.63, "Mg": 3.63}, "method": "Learned potentials made this structure. NEP89 quenched the two films, and PET-MAD relaxed them, and then, with every mass set to 25 u, melted the middle of the stack at 5000 K, held it at 3200 K for 4.5 ps, cooled it to 1400 K in 9 ps and then to 100 K, and relaxed it. r²SCAN in our DFT code at 500 eV (PAW, Γ point, dipole correction) then relaxed it for up to 12 steps, towards 0.12 eV/Å. Atoms tagged 0 stayed where the potentials put them, and those tagged 2 moved as one body. The undoped stacks' and crystalline oxides' values were calculated beforehand in our DFT code, with the same PAW files. A threshold shift is the vacuum step of a blank, which is the same stack with a layer of HfO₂, less this stack's.", "check_against_measurements": {"summary": "This method missed its check against measured shifts twice. At first, against the stack with no layer, only three of La, Al, Y, Mg and Sc had the right sign, where four were asked. The blank was brought in after that, and Ti, Ta, Sr and three lanthanides were tried, the last with Y standing in for them in the melt. Differences between layers were then 0.32 V off (root mean square), where 0.25 was allowed and predicting no change gives 0.44. Against the blank, ten of the 11 shifts were too negative, and two of the three measured as positive weren't reproduced. The most negative shift was about twice the largest reported for it, and for the four new elements with negative measured shifts, differences were no better than predicting none. So the check supports a large change's direction, and not its size. Most measured doses are unknown, and two values are inferred from abstracts. The other elements, and the gap, thickness and energy, are unchecked.", "properties": {"threshold shift": {"bar": "missed, with differences between layers 0.32 V off, where 0.25 was allowed and predicting no change gives 0.44, and two of three measured positive shifts not reproduced", "least_change_taken_as_resolved": "0.75 V"}}}, "limits": "There is no silicon channel, gate metal or fixed charge, and the layer was put at the interface by hand. The potentials have no explicit long-range electrostatics. PET-MAD's energies favour large dipoles more than r²SCAN's do, so it probably exaggerates differences between layers. The slab's free faces can set its gap. The melt's height is fixed by an assumed volume for each oxide, which the added thickness mostly repeats.", "zero_of_the_shifts": "The blank only adds HfO₂ to HfO₂, which should shift nothing, yet its vacuum step lies 0.26 ± 0.05 V from that of the stack with no layer, for an unknown cause. So the zero of these shifts is unsure by about that much, and those from the blank were mostly more negative than the measured ones.", "cells": 123, "threshold_shift_V": {"mean": -0.776, "standard_error": 0.081}, "added_thickness_angstrom": {"mean": 1.689, "standard_error": 0.024}, "slab_gap_r2SCAN_plus_HSE06_opening_eV": {"mean": 3.685, "standard_error": 0.067}, "energy_per_cation_from_crystalline_oxide_eV": {"mean": 0.084, "standard_error": 0.03}, "single_cells_shifts_V": [-0.46, 0.14, -1.13, -2.87, -0.78, -1.35, -2.04, -0.99, -0.41, -1.68, -1.05, 0.01, -2.53, 0.62, 0.79, -2.33, -1.37, -0.31, 0.4, -0.12, -0.07, -0.37, 0.51, 0.15, -0.58, -1.02, -0.7, -1.34, -2.12, 0.62, -0.4, -0.93, -0.37, 0.34, -0.97, -1.47, -0.02, -0.5, -0.08, 1.43, -0.32, 0.2, -0.03, -0.63, -0.14, -1.97, 0.31, 0.15, -0.76, 0.92, -1.33, -0.93, -1.1, -0.72, -1.33, -1.23, -0.86, -0.48, -0.54, -1.45, 0.37, -1.16, 0.68, -0.59, -0.87, -0.09, -1.32, 0.63, 0.1, -0.56, -1.41, 0.06, -1.36, -2.57, -1.5, -1.96, -2.89, -1.68, -1.77, -2.03, -1.54, -1.07, -0.93, -1.98, 0.28, -1.11, -0.03, -0.68, -1.44, -1.18, -1.28, -1.16, -1.76, -1.61, -1.74, -0.74, -1.69, -0.54, -0.73, -0.43, 0.39, -0.17, -1.67, -1.36, -2.65, 0.1, -0.99, -2.71, -1.18, -0.53, -1.45, -0.14, -0.19, -1.5, -1.82, 0.97, -0.77, 0.25, 0.44, -0.96, -0.34, 0.16, -0.4], "report": "Means over 123 cells, each ± its standard error. Of its oxygens, 61% also bind Si and 52% Hf. Its depths have a standard deviation of 2.2 Å.\nMg: effective coordination number 4.0, with Mg–O bonds of 2.01 Å. Of its oxygens, 55% also bind Si and 60% Hf. Its depths have a standard deviation of 2.2 Å.\nAgainst the stack with no layer, Si–O–Si bridges change by −2.4 ± 0.2 a cell, and oxygens on just one Si by +4.8 ± 0.4. Against the blank, whose HfO₂ itself opens about two bridges, they change by −0.3 ± 0.2 and +0.7 ± 0.4.\nThickness added to the stack with no layer: +1.69 ± 0.02 Å. The melt was held 1.76 Å taller, by an assumed 24.2 Å³ for each added cation with its oxygen, so this thickness mostly repeats an input.\nGap of the whole slab: 3.69 ± 0.07 eV, against 5.09 in the blank. It is r²SCAN's mean of 2.57 eV, plus the 1.11 eV that HSE06 adds in 3 of the cells.\nIn r²SCAN the highest filled state lies 50% on Ag, 47% on O, with 7% in the two unmelted outer layers. In r²SCAN the lowest empty state lies 45% on O, 40% on Ag, 8% on Hf, 5% on Si, with 13% in the two unmelted outer layers. A state's shares are as our DFT code divides it among the atoms, and another division would give other shares.\nEnergy to take in a cation from Ag₂O (space group 224, relaxed in r²SCAN in VASP) and MgO (space group 225, relaxed in r²SCAN in VASP): +0.08 ± 0.03 eV. It includes what the fast quench leaves in the glass.\nr²SCAN's root mean square force on the melted atoms was 0.22 eV/Å before it relaxed them. The largest force left in a cell has a median of 0.10 eV/Å, and is at most 1.17.", "run_times": ["melt and quench of 2 cells with the learned potential PET-MAD, 64 runs (158 atoms): 2,712 to 5,168 s each on 4 vCPUs (AMD EPYC, Intel Xeon).", "r²SCAN relaxation in our DFT code, 124 runs (158 atoms): 103 to 993 s each on 16 vCPUs (AMD EPYC, Intel Xeon).", "HSE06 single point in our DFT code, 3 runs (158 atoms): 887 to 1,082 s each on 16 vCPUs (Intel Xeon)."]}